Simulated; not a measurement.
{"formula": "Bi2O2(TeO3)", "space_group": "Aem2", "property": "point defect", "of": {"defect": "Pm on Bi's site", "site": ["Bi", "8d", 0.1088, 0.085, 0.4682]}, "method": {"name": "HSE06 supercell at one k-point, with the atoms held where r²SCAN+rVV10 left them after a search in PBEsol, and corrected for its size, with the 4f electrons of Pm held in the core, as many as Pm³⁺ has", "program": "VASP 6.6.1, with our DFT code for the band gap and the permittivities, and pydefect 0.10.1 for the correction", "known_error": "This sort of defect wasn't checked systematically, but donors' levels deeper than 0.1 eV were 0.3 eV from measured ones on average, and anion vacancies' 0.5 eV; any level at which the 4f shell of Pm gains or loses an electron is missing, and so is any charge that needs one."}, "notes": ["Charges from +4 to −2 were calculated, in a supercell of 96 atoms whose images lie 11.5 Å apart. There, at one mean-value k-point, away from Γ, VASP relaxed 23 defect structures with PBEsol, and then, with r²SCAN+rVV10, the best at each charge that the defect held. A relaxation stops, often at its first step in the second functional, once it is predicted to gain under 4 meV more in the first or 8 meV in the second, and that gain is counted. One that runs out of steps may have up to 50 meV left. The size correction (after Kumagai and Oba) uses a static permittivity of 17 to 51 by axis. Of three sites it is on the one that is lowest at a charge of 0, by 0.21 and 0.27 eV in PBEsol. Its other charges were started only there, and on another site its levels may differ.", "The 4f electrons of Pm are held in the core, so any band edge, level or trapping that they would bring is left out.", "An electron that might trap itself beside it wasn't sought. Only the nearest neighbours are listed, so longer bonds may be left out.", "In such a compound of Bi, HSE06's gap may be too wide as well as too narrow, and the levels' depths err with it.", "The remaining notes are on the crystal's structure and ground state.", "Without spin–orbit coupling, a wide gap in r²SCAN+rVV10 of an oxide of Bi is typically within about 10% of the measured edge of absorption."], "caution": "Some of these results are doubtful; see the notes after them.", "structure": {"cell": {"a": 11.542, "b": 16.442, "c": 5.497}, "sites": [["Bi", "4c", 0.1208, 0.25, 0], ["Bi", "4c", 0.3763, 0.25, 0.4822], ["Bi", "8d", 0.1088, 0.085, 0.4682], ["Te", "8d", 0.3685, 0.0797, 0.9602], ["O", "4a", 0, 0, 0.2671], ["O", "4c", 0.2095, 0.25, 0.3492], ["O", "8d", 0.0186, 0.1606, 0.1884], ["O", "8d", 0.2349, 0.0454, 0.1216], ["O", "8d", 0.2965, 0.1593, 0.7682], ["O", "8d", 0.4336, 0.1449, 0.2061]], "relaxed_in": "r²SCAN+rVV10", "starting_structure": "a measured one from the Crystallography Open Database"}, "values": {"host_band_gap_eV": 3.14, "stable_charges": null, "transition_levels": [{"charges": "+3/0", "above_valence_band_eV": null, "below_conduction_band_eV": null}]}, "ground_state": {"method": "r²SCAN+rVV10", "program": "our DFT code", "energy_above_hull_meV_per_atom": 0, "magnetic_order": "none"}, "notes_on_the_results": {"notes": ["VASP then ran HSE06 on four of the defect's structures and on the perfect cell, with the atoms held. Those are the states that were stable in r²SCAN or might become so, and the hybrid hasn't tested any other charge. The valence-band top is the perfect cell's highest level, moved by r²SCAN's step from its k-point to the true top, and the gap of 3.1 eV is HSE06's by our DFT code. These values leave out spin–orbit coupling, which narrows the ground state's gap by 0.07 eV.", "The study in r²SCAN has these doubts. The closed shell at a charge of +2 came out unstable beside a stable open one, from whose structure it wasn't started. So a lower form or spin of it may have been missed, and its energy and levels aren't settled. The hybrid ran only on its structures, so a level beside a charge of +2 isn't settled here either.", "As the Fermi level rises through the gap, the defect's charge seems to go from +3 to 0. (+3/0) isn't settled, and came out 0.56 eV above the valence-band top and 2.59 eV below the conduction-band bottom. It takes more than one electron at once (negative U), and there the charge +2 lies 0.14 eV higher and +1 lies 0.30 eV higher. No negative state was found to be stable in the gap.", "Counting from the valence-band top, the study from r²SCAN+rVV10's energies, in the same gap, has (+3/0) at 0.43 eV. Not all of that study's levels are settled.", "At a charge of 0, it has 8 O at 2.37 to 2.59 Å, where Bi had 6 O at 2.18 to 2.72 Å. At a charge of +3, with one unpaired electron and 86% of the atoms' spin on two O, it has 8 O at 2.37 to 2.53 Å, where Bi had 5 O at 2.18 to 2.50 Å, and lies 0.5 Å off the site, and one O atom has moved 1.2 Å off its site.", "At a charge of +3, HSE06 leaves a force of 1.9 eV/Å, net of any in the perfect cell, on an atom, so that state might gain up to some tenths of an eV by relaxing."]}, "run_times": {"this_property": ["Our DFT code, r²SCAN single point (32 atoms, 24 k-points): 40 s on 4 vCPUs (Intel Xeon 6975P-C).", "Our DFT code, r²SCAN single point (32 atoms, 96 k-points): 19 s on 16 vCPUs (AMD EPYC).", "Our DFT code, r²SCAN single point with band energies, 3 runs (32 atoms): from 35 s (48 k-points, bands at 4 k-points) to 1.9 min (24 k-points, bands at 28 k-points) on 4 vCPUs, summing to 3.4 min.", "Our DFT code, HSE06 single point with band energies (32 atoms, 24 k-points, bands at 1 k-point): 2.4 min on 32 vCPUs (AMD EPYC).", "Our DFT code, r²SCAN DFPT Γ-point phonons, permittivity and Born charges with their ground state (32 atoms, 45 k-points, further k-points of its own for the field's response): 11 s on one H100 GPU.", "Our DFT code, r²SCAN DFPT Γ-point phonons with their ground state (32 atoms, 120 k-points): 6.2 min on 16 vCPUs (AMD EPYC).", "pydefect, finite-size charge corrections, 32 runs: 2 to 11 s each on 4 vCPUs, summing to 1.8 min.", "Its runs, timed or not, include those on the perfect crystal, and the semilocal search for the defect's structures."]}}